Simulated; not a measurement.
{"series": "Guests in Pd₂Si, on the Pd site", "what_changes": "the guest", "about": "These values are gathered from the members' own records, and the series may have further members that aren't given here. A pair of members is compared in the methods that have both. The methods disagree on it if two put it in opposite orders, each by more than any stated margin, and it's otherwise too close to tell if one is within that margin. Signs are counted likewise. A percentage is null where the mean size is within the margin. Agreement between methods doesn't show that they're right.", "quantities": [{"quantity": "the solution energy from the guest's element, with the replaced atom going to its own pure element, in eV", "methods_and_checks": ["Calculated in the DFT code at 0 K, at r²SCAN's structures, which began from a learned potential's search. The other methods are single points. These solution energies haven't been checked against measurements."], "members": [{"member": "Li", "r²SCAN": -0.05, "PBEsol": 0.03, "RPBE": -0.07, "optB86b-vdW": -0.01}, {"member": "Be", "r²SCAN": 1.11, "PBEsol": 1.13, "RPBE": 1.0, "optB86b-vdW": 1.11}, {"member": "Na", "r²SCAN": 0.89, "PBEsol": 1.12, "RPBE": 0.98, "optB86b-vdW": 0.94}, {"member": "Mg", "r²SCAN": 0.06, "PBEsol": 0.1, "RPBE": 0.01, "optB86b-vdW": 0.04}, {"member": "Al", "r²SCAN": 0.49, "PBEsol": 0.43, "RPBE": 0.37, "optB86b-vdW": 0.44}, {"member": "K", "r²SCAN": 2.51, "PBEsol": 2.97, "RPBE": 2.6, "optB86b-vdW": 2.57}, {"member": "Ca", "r²SCAN": 0.03, "PBEsol": 0.1, "RPBE": 0.08, "optB86b-vdW": -0.11}, {"member": "Sc", "r²SCAN": -0.84, "PBEsol": -0.77, "RPBE": -0.79, "optB86b-vdW": -0.84}, {"member": "Ti", "r²SCAN": 0.07, "PBEsol": 0.18, "RPBE": 0.1, "optB86b-vdW": 0.13}, {"member": "Cr", "r²SCAN": 0.89, "PBEsol": 1.55, "RPBE": 1.1, "optB86b-vdW": 1.4}, {"member": "Mn", "r²SCAN": 0.43, "PBEsol": 1.15, "RPBE": 0.71, "optB86b-vdW": 1.0}, {"member": "Fe", "r²SCAN": 1.21, "PBEsol": 1.48, "RPBE": 1.21, "optB86b-vdW": 1.39}, {"member": "Co", "r²SCAN": 0.98, "PBEsol": 0.73, "RPBE": 0.7, "optB86b-vdW": 0.68}, {"member": "Ni", "r²SCAN": 0.34, "PBEsol": 0.31, "RPBE": 0.27, "optB86b-vdW": 0.28}, {"member": "Cu", "r²SCAN": 0.87, "PBEsol": 0.89, "RPBE": 0.83, "optB86b-vdW": 0.87}, {"member": "Zn", "r²SCAN": 0.8, "PBEsol": 0.8, "RPBE": 0.73, "optB86b-vdW": 0.77}, {"member": "Ge", "r²SCAN": 2.05, "PBEsol": 1.71, "RPBE": 1.68, "optB86b-vdW": 1.73}, {"member": "Y", "r²SCAN": -0.56, "PBEsol": -0.49, "RPBE": -0.58, "optB86b-vdW": -0.64}, {"member": "Zr", "note": "Its own record lists a doubt.", "r²SCAN": -0.31, "PBEsol": -0.26, "RPBE": -0.33, "optB86b-vdW": -0.32}, {"member": "Nb", "r²SCAN": 0.85, "PBEsol": 0.98, "RPBE": 0.83, "optB86b-vdW": 0.91}, {"member": "Mo", "r²SCAN": 1.74, "PBEsol": 1.83, "RPBE": 1.67, "optB86b-vdW": 1.75}, {"member": "Ru", "r²SCAN": 0.78, "PBEsol": 0.96, "RPBE": 0.73, "optB86b-vdW": 0.83}, {"member": "Rh", "r²SCAN": -0.2, "PBEsol": -0.05, "RPBE": -0.17, "optB86b-vdW": -0.11}, {"member": "Ag", "r²SCAN": 1.03, "PBEsol": 0.96, "RPBE": 0.98, "optB86b-vdW": 0.96}, {"member": "Cd", "r²SCAN": 1.06, "PBEsol": 1.07, "RPBE": 1.07, "optB86b-vdW": 1.05}, {"member": "In", "r²SCAN": 1.21, "PBEsol": 1.25, "RPBE": 1.24, "optB86b-vdW": 1.26}, {"member": "Sn", "r²SCAN": 1.4, "PBEsol": 1.57, "RPBE": 1.26, "optB86b-vdW": 1.49}, {"member": "Sb", "r²SCAN": 1.96, "PBEsol": 2.02, "RPBE": 1.73, "optB86b-vdW": 1.97}, {"member": "La", "r²SCAN": 0.2, "PBEsol": 0.6, "RPBE": 0.09, "optB86b-vdW": 0.3}, {"member": "Hf", "note": "Its own record lists a doubt.", "r²SCAN": -0.16, "PBEsol": -0.12, "RPBE": -0.17, "optB86b-vdW": -0.15}, {"member": "Ta", "r²SCAN": 1.15, "PBEsol": 1.23, "RPBE": 1.1, "optB86b-vdW": 1.19}, {"member": "W", "r²SCAN": 2.41, "PBEsol": 2.44, "RPBE": 2.29, "optB86b-vdW": 2.36}, {"member": "Re", "r²SCAN": 2.22, "PBEsol": 2.43, "RPBE": 2.15, "optB86b-vdW": 2.29}, {"member": "Os", "r²SCAN": 1.52, "PBEsol": 1.72, "RPBE": 1.45, "optB86b-vdW": 1.55}, {"member": "Ir", "r²SCAN": 0.2, "PBEsol": 0.43, "RPBE": 0.24, "optB86b-vdW": 0.32}, {"member": "Pt", "r²SCAN": -0.17, "PBEsol": -0.04, "RPBE": -0.12, "optB86b-vdW": -0.08}, {"member": "Au", "r²SCAN": 0.96, "PBEsol": 0.88, "RPBE": 0.89, "optB86b-vdW": 0.89}, {"member": "Bi", "r²SCAN": 2.43, "PBEsol": 2.49, "RPBE": 2.14, "optB86b-vdW": 2.37}], "agreement": {"margin": 0.05, "all methods": {"on_each_member's_sign": {"agree": 33, "disagree": 1, "too_close_to_tell": 4}, "on_each_pair's_order": {"agree": 623, "disagree": 37, "too_close_to_tell": 43}}, "PBEsol against r²SCAN": {"on_each_member's_sign": {"agree": 34, "disagree": 0, "too_close_to_tell": 4}, "on_each_pair's_order": {"agree": 636, "disagree": 32, "too_close_to_tell": 35}, "mean_difference": 0.112, "mean_absolute_difference_as_percent_of_the_mean_size": 16.4, "mean_absolute_difference_in_changes_between_members_as_percent_of_their_mean_size": 20.6}, "RPBE against r²SCAN": {"on_each_member's_sign": {"agree": 35, "disagree": 0, "too_close_to_tell": 3}, "on_each_pair's_order": {"agree": 652, "disagree": 9, "too_close_to_tell": 42}, "mean_difference": -0.0411, "mean_absolute_difference_as_percent_of_the_mean_size": 9.6, "mean_absolute_difference_in_changes_between_members_as_percent_of_their_mean_size": 13.1}, "optB86b-vdW against r²SCAN": {"on_each_member's_sign": {"agree": 35, "disagree": 0, "too_close_to_tell": 3}, "on_each_pair's_order": {"agree": 643, "disagree": 22, "too_close_to_tell": 38}, "mean_difference": 0.0268, "mean_absolute_difference_as_percent_of_the_mean_size": 9.9, "mean_absolute_difference_in_changes_between_members_as_percent_of_their_mean_size": 14.9}}}, {"quantity": "the migration barrier of the guest and a vacancy as a pair, along the easiest direction, in eV", "methods_and_checks": ["Calculated in the DFT code at 0 K, at r²SCAN's structures, which began from a learned potential's search. The other methods are single points. In compounds, activation energies were on average 51% off the measured ones, and 9 of 10 were too high. That misses our mark for the values."], "members": [{"member": "Li", "note": "Its own record lists a doubt.", "r²SCAN": 1.15, "PBEsol": 1.49, "RPBE": 1.05, "optB86b-vdW": 1.31}, {"member": "Be", "note": "Its own record lists a doubt.", "r²SCAN": 0.91, "PBEsol": 1.01, "RPBE": 0.79, "optB86b-vdW": 0.95}, {"member": "Na", "r²SCAN": 1.11, "PBEsol": 1.35, "RPBE": 1.01, "optB86b-vdW": 1.25}, {"member": "Mg", "note": "Its own record lists a doubt.", "r²SCAN": 1.17, "PBEsol": 1.54, "RPBE": 1.07, "optB86b-vdW": 1.35}, {"member": "Al", "r²SCAN": 1.04, "PBEsol": 1.26, "RPBE": 0.94, "optB86b-vdW": 1.16}, {"member": "K", "note": "Its own record lists a doubt.", "r²SCAN": 1.26, "PBEsol": 1.42, "RPBE": 1.21, "optB86b-vdW": 1.31}, {"member": "Ca", "note": "Its own record lists a doubt.", "r²SCAN": 1.11, "PBEsol": 1.22, "RPBE": 1.01, "optB86b-vdW": 1.09}, {"member": "Sc", "r²SCAN": 1.18, "PBEsol": 1.39, "RPBE": 1.06, "optB86b-vdW": 1.29}, {"member": "Ti", "r²SCAN": 1.32, "PBEsol": 1.53, "RPBE": 1.26, "optB86b-vdW": 1.51}, {"member": "Cr", "r²SCAN": 1.06, "PBEsol": 1.31, "RPBE": 0.93, "optB86b-vdW": 1.2}, {"member": "Mn", "r²SCAN": 1.13, "PBEsol": 1.37, "RPBE": 0.99, "optB86b-vdW": 1.25}, {"member": "Fe", "note": "Its own record lists a doubt.", "r²SCAN": 0.93, "PBEsol": 1.07, "RPBE": 0.84, "optB86b-vdW": 1.01}, {"member": "Co", "note": "Its own record lists a doubt.", "r²SCAN": 1.08, "PBEsol": 1.75, "RPBE": 1.44, "optB86b-vdW": 1.68}, {"member": "Ni", "r²SCAN": 1.14, "PBEsol": 1.37, "RPBE": 1.02, "optB86b-vdW": 1.23}, {"member": "Cu", "r²SCAN": 0.9, "PBEsol": 1.01, "RPBE": 0.8, "optB86b-vdW": 0.94}, {"member": "Zn", "r²SCAN": 1.06, "PBEsol": 1.26, "RPBE": 0.96, "optB86b-vdW": 1.17}, {"member": "Ge", "note": "Its own record lists a doubt.", "r²SCAN": 1.16, "PBEsol": 1.26, "RPBE": 1.06, "optB86b-vdW": 1.17}, {"member": "Y", "r²SCAN": 1.02, "PBEsol": 1.38, "RPBE": 0.97, "optB86b-vdW": 1.24}, {"member": "Zr", "note": "Its own record lists a doubt.", "r²SCAN": 1.38, "PBEsol": 1.55, "RPBE": 1.28, "optB86b-vdW": 1.51}, {"member": "Nb", "r²SCAN": 1.81, "PBEsol": 1.91, "RPBE": 1.65, "optB86b-vdW": 1.87}, {"member": "Mo", "r²SCAN": 1.5, "PBEsol": 1.6, "RPBE": 1.32, "optB86b-vdW": 1.5}, {"member": "Ru", "r²SCAN": 1.41, "PBEsol": 1.53, "RPBE": 1.34, "optB86b-vdW": 1.45}, {"member": "Rh", "r²SCAN": 1.28, "PBEsol": 1.38, "RPBE": 1.2, "optB86b-vdW": 1.32}, {"member": "Pd (the host's own)", "note": "Its own record lists a doubt.", "r²SCAN": 0.9, "PBEsol": 1.14, "RPBE": 0.8, "optB86b-vdW": 1.02}, {"member": "Ag", "r²SCAN": 1.22, "PBEsol": 1.49, "RPBE": 1.1, "optB86b-vdW": 1.38}, {"member": "Cd", "r²SCAN": 1.19, "PBEsol": 1.4, "RPBE": 1.07, "optB86b-vdW": 1.29}, {"member": "In", "note": "Its own record lists a doubt.", "r²SCAN": 1.37, "PBEsol": 1.35, "RPBE": 1.23, "optB86b-vdW": 1.29}, {"member": "Sn", "note": "A host atom's hop limits the path, and atoms can take wrong sites well under its top. Cycles with two host atoms on wrong sites weren't tried, so the barrier is an upper bound. Its own record lists a doubt.", "r²SCAN": 1.33, "PBEsol": 1.51, "RPBE": 1.19, "optB86b-vdW": 1.36}, {"member": "Sb", "note": "A host atom's hop limits the path, and atoms can take wrong sites well under its top. Cycles with two host atoms on wrong sites weren't tried, so the barrier is an upper bound. Its own record lists a doubt.", "r²SCAN": 1.29, "PBEsol": 1.39, "RPBE": 1.15, "optB86b-vdW": 1.24}, {"member": "La", "note": "Its own record lists a doubt.", "r²SCAN": 1.43, "PBEsol": 1.57, "RPBE": 1.3, "optB86b-vdW": 1.43}, {"member": "Hf", "note": "Its own record lists a doubt.", "r²SCAN": 1.32, "PBEsol": 1.6, "RPBE": 1.24, "optB86b-vdW": 1.47}, {"member": "Ta", "r²SCAN": 1.65, "PBEsol": 1.76, "RPBE": 1.43, "optB86b-vdW": 1.6}, {"member": "W", "r²SCAN": 1.54, "PBEsol": 1.69, "RPBE": 1.42, "optB86b-vdW": 1.56}, {"member": "Re", "r²SCAN": 1.41, "PBEsol": 1.67, "RPBE": 1.4, "optB86b-vdW": 1.53}, {"member": "Os", "r²SCAN": 1.52, "PBEsol": 1.6, "RPBE": 1.44, "optB86b-vdW": 1.51}, {"member": "Ir", "r²SCAN": 1.46, "PBEsol": 1.51, "RPBE": 1.35, "optB86b-vdW": 1.43}, {"member": "Pt", "r²SCAN": 1.07, "PBEsol": 1.32, "RPBE": 0.96, "optB86b-vdW": 1.14}, {"member": "Au", "r²SCAN": 1.04, "PBEsol": 1.12, "RPBE": 0.96, "optB86b-vdW": 1.05}, {"member": "Bi", "note": "Its own record lists a doubt.", "r²SCAN": 1.32, "PBEsol": 1.44, "RPBE": 1.18, "optB86b-vdW": 1.29}], "agreement": {"margin": 0.05, "all methods": {"on_each_member's_sign": {"agree": 39, "disagree": 0}, "on_each_pair's_order": {"agree": 486, "disagree": 54, "too_close_to_tell": 201}}, "PBEsol against r²SCAN": {"on_each_member's_sign": {"agree": 39, "disagree": 0}, "on_each_pair's_order": {"agree": 512, "disagree": 43, "too_close_to_tell": 186}, "mean_difference": 0.188, "mean_absolute_difference_as_percent_of_the_mean_size": 15.3, "mean_absolute_difference_in_changes_between_members_as_percent_of_their_mean_size": 49.9}, "RPBE against r²SCAN": {"on_each_member's_sign": {"agree": 39, "disagree": 0}, "on_each_pair's_order": {"agree": 578, "disagree": 21, "too_close_to_tell": 142}, "mean_difference": -0.0962, "mean_absolute_difference_as_percent_of_the_mean_size": 9.3, "mean_absolute_difference_in_changes_between_members_as_percent_of_their_mean_size": 25.8}, "optB86b-vdW against r²SCAN": {"on_each_member's_sign": {"agree": 39, "disagree": 0}, "on_each_pair's_order": {"agree": 523, "disagree": 39, "too_close_to_tell": 179}, "mean_difference": 0.0815, "mean_absolute_difference_as_percent_of_the_mean_size": 7.7, "mean_absolute_difference_in_changes_between_members_as_percent_of_their_mean_size": 45.8}}}, {"quantity": "the activation energy at a fixed concentration of vacancies, in eV", "methods_and_checks": ["Calculated in the DFT code at 0 K, at r²SCAN's structures, which began from a learned potential's search. The other methods are single points. In compounds, activation energies were on average 51% off the measured ones, and 9 of 10 were too high. That misses our mark for the values."], "members": [{"member": "Li", "note": "Its own record lists a doubt.", "r²SCAN": 1.12, "PBEsol": 1.42, "RPBE": 1.03, "optB86b-vdW": 1.2}, {"member": "Be", "note": "Its own record lists a doubt.", "r²SCAN": 0.87, "PBEsol": 0.92, "RPBE": 0.76, "optB86b-vdW": 0.82}, {"member": "Na", "r²SCAN": 1.06, "PBEsol": 1.25, "RPBE": 0.97, "optB86b-vdW": 1.12}, {"member": "Mg", "note": "Its own record lists a doubt.", "r²SCAN": 1.14, "PBEsol": 1.45, "RPBE": 1.04, "optB86b-vdW": 1.23}, {"member": "Al", "r²SCAN": 0.95, "PBEsol": 1.12, "RPBE": 0.85, "optB86b-vdW": 1.0}, {"member": "K", "note": "Its own record lists a doubt.", "r²SCAN": 0.74, "PBEsol": 0.85, "RPBE": 0.68, "optB86b-vdW": 0.75}, {"member": "Ca", "note": "Its own record lists a doubt.", "r²SCAN": 0.78, "PBEsol": 1.12, "RPBE": 0.7, "optB86b-vdW": 0.95}, {"member": "Sc", "r²SCAN": 1.1, "PBEsol": 1.26, "RPBE": 0.99, "optB86b-vdW": 1.13}, {"member": "Ti", "r²SCAN": 1.26, "PBEsol": 1.42, "RPBE": 1.2, "optB86b-vdW": 1.37}, {"member": "Cr", "r²SCAN": 1.05, "PBEsol": 1.25, "RPBE": 0.92, "optB86b-vdW": 1.11}, {"member": "Mn", "r²SCAN": 1.1, "PBEsol": 1.29, "RPBE": 0.96, "optB86b-vdW": 1.15}, {"member": "Fe", "note": "Its own record lists a doubt.", "r²SCAN": 0.9, "PBEsol": 1.01, "RPBE": 0.8, "optB86b-vdW": 0.93}, {"member": "Co", "note": "Its own record lists a doubt.", "r²SCAN": 0.98, "PBEsol": 1.62, "RPBE": 1.35, "optB86b-vdW": 1.52}, {"member": "Ni", "r²SCAN": 1.09, "PBEsol": 1.32, "RPBE": 0.98, "optB86b-vdW": 1.15}, {"member": "Cu", "r²SCAN": 0.87, "PBEsol": 0.95, "RPBE": 0.78, "optB86b-vdW": 0.84}, {"member": "Zn", "r²SCAN": 1.01, "PBEsol": 1.17, "RPBE": 0.92, "optB86b-vdW": 1.05}, {"member": "Ge", "note": "Its own record lists a doubt.", "PBEsol": 0.89, "RPBE": 0.58, "optB86b-vdW": 0.76}, {"member": "Y", "r²SCAN": 0.89, "PBEsol": 1.2, "RPBE": 0.86, "optB86b-vdW": 1.03}, {"member": "Zr", "note": "Its own record lists a doubt.", "r²SCAN": 1.27, "PBEsol": 1.41, "RPBE": 1.19, "optB86b-vdW": 1.34}, {"member": "Nb", "r²SCAN": 1.68, "PBEsol": 1.75, "RPBE": 1.56, "optB86b-vdW": 1.69}, {"member": "Mo", "r²SCAN": 1.34, "PBEsol": 1.4, "RPBE": 1.18, "optB86b-vdW": 1.26}, {"member": "Ru", "r²SCAN": 1.31, "PBEsol": 1.4, "RPBE": 1.25, "optB86b-vdW": 1.29}, {"member": "Rh", "r²SCAN": 1.22, "PBEsol": 1.31, "RPBE": 1.15, "optB86b-vdW": 1.21}, {"member": "Ag", "r²SCAN": 1.2, "PBEsol": 1.43, "RPBE": 1.09, "optB86b-vdW": 1.29}, {"member": "Cd", "r²SCAN": 1.14, "PBEsol": 1.3, "RPBE": 1.01, "optB86b-vdW": 1.17}, {"member": "In", "note": "Its own record lists a doubt.", "r²SCAN": 1.01, "PBEsol": 1.18, "RPBE": 0.88, "optB86b-vdW": 1.05}, {"member": "Sn", "note": "A host atom's hop limits the path, and atoms can take wrong sites well under its top. Cycles with two host atoms on wrong sites weren't tried, so the barrier is an upper bound. Its own record lists a doubt.", "r²SCAN": 0.99, "PBEsol": 1.13, "RPBE": 0.89, "optB86b-vdW": 0.99}, {"member": "Sb", "note": "A host atom's hop limits the path, and atoms can take wrong sites well under its top. Cycles with two host atoms on wrong sites weren't tried, so the barrier is an upper bound. Its own record lists a doubt.", "r²SCAN": 0.86, "PBEsol": 0.92, "RPBE": 0.77, "optB86b-vdW": 0.79}, {"member": "La", "note": "Its own record lists a doubt.", "r²SCAN": 0.77, "PBEsol": 0.89, "RPBE": 0.73, "optB86b-vdW": 0.79}, {"member": "Hf", "note": "Its own record lists a doubt.", "r²SCAN": 1.22, "PBEsol": 1.47, "RPBE": 1.16, "optB86b-vdW": 1.3}, {"member": "Ta", "r²SCAN": 1.55, "PBEsol": 1.62, "RPBE": 1.36, "optB86b-vdW": 1.43}, {"member": "W", "r²SCAN": 1.39, "PBEsol": 1.49, "RPBE": 1.29, "optB86b-vdW": 1.32}, {"member": "Re", "r²SCAN": 1.2, "PBEsol": 1.33, "RPBE": 1.19, "optB86b-vdW": 1.21}, {"member": "Os", "r²SCAN": 1.36, "PBEsol": 1.43, "RPBE": 1.3, "optB86b-vdW": 1.31}, {"member": "Ir", "r²SCAN": 1.31, "PBEsol": 1.36, "RPBE": 1.23, "optB86b-vdW": 1.24}, {"member": "Pt", "r²SCAN": 0.97, "PBEsol": 1.21, "RPBE": 0.88, "optB86b-vdW": 1.0}, {"member": "Au", "r²SCAN": 0.99, "PBEsol": 1.08, "RPBE": 0.91, "optB86b-vdW": 0.98}, {"member": "Bi", "note": "Its own record lists a doubt.", "r²SCAN": 0.79, "PBEsol": 0.89, "RPBE": 0.73, "optB86b-vdW": 0.78}]}, {"quantity": "the binding energy of the lowest pair of the guest and a vacancy, positive where they attract, in eV", "methods_and_checks": ["Calculated in the DFT code at 0 K, at r²SCAN's structures, which began from a learned potential's search. The other methods are single points. In compounds, activation energies were on average 51% off the measured ones, and 9 of 10 were too high. That misses our mark for the values."], "members": [{"member": "Li", "note": "Its own record lists a doubt.", "r²SCAN": 0.03, "PBEsol": 0.07, "RPBE": 0.02, "optB86b-vdW": 0.11}, {"member": "Be", "note": "Its own record lists a doubt.", "r²SCAN": 0.04, "PBEsol": 0.09, "RPBE": 0.03, "optB86b-vdW": 0.13}, {"member": "Na", "r²SCAN": 0.05, "PBEsol": 0.1, "RPBE": 0.04, "optB86b-vdW": 0.13}, {"member": "Mg", "note": "Its own record lists a doubt.", "r²SCAN": 0.03, "PBEsol": 0.09, "RPBE": 0.03, "optB86b-vdW": 0.12}, {"member": "Al", "r²SCAN": 0.1, "PBEsol": 0.14, "RPBE": 0.09, "optB86b-vdW": 0.17}, {"member": "K", "note": "Its own record lists a doubt.", "r²SCAN": 0.52, "PBEsol": 0.58, "optB86b-vdW": 0.56}, {"member": "Ca", "note": "Its own record lists a doubt.", "r²SCAN": 0.33, "PBEsol": 0.11, "RPBE": 0.31, "optB86b-vdW": 0.14}, {"member": "Sc", "r²SCAN": 0.08, "PBEsol": 0.14, "RPBE": 0.07, "optB86b-vdW": 0.16}, {"member": "Ti", "r²SCAN": 0.06, "PBEsol": 0.11, "RPBE": 0.06, "optB86b-vdW": 0.14}, {"member": "Cr", "r²SCAN": 0.01, "PBEsol": 0.06, "RPBE": 0.01, "optB86b-vdW": 0.09}, {"member": "Mn", "r²SCAN": 0.03, "PBEsol": 0.07, "RPBE": 0.02, "optB86b-vdW": 0.1}, {"member": "Fe", "note": "Its own record lists a doubt.", "r²SCAN": 0.03, "PBEsol": 0.06, "RPBE": 0.03, "optB86b-vdW": 0.08}, {"member": "Co", "note": "Its own record lists a doubt.", "r²SCAN": 0.1, "PBEsol": 0.12, "RPBE": 0.09, "optB86b-vdW": 0.16}, {"member": "Ni", "r²SCAN": 0.05, "PBEsol": 0.05, "RPBE": 0.05, "optB86b-vdW": 0.08}, {"member": "Cu", "r²SCAN": 0.03, "PBEsol": 0.06, "RPBE": 0.03, "optB86b-vdW": 0.1}, {"member": "Zn", "r²SCAN": 0.05, "PBEsol": 0.08, "RPBE": 0.05, "optB86b-vdW": 0.12}, {"member": "Ge", "note": "Its own record lists a doubt.", "PBEsol": 0.37, "RPBE": 0.48, "optB86b-vdW": 0.41}, {"member": "Y", "r²SCAN": 0.13, "PBEsol": 0.18, "RPBE": 0.11, "optB86b-vdW": 0.21}, {"member": "Zr", "note": "Its own record lists a doubt.", "r²SCAN": 0.11, "PBEsol": 0.14, "RPBE": 0.09, "optB86b-vdW": 0.17}, {"member": "Nb", "r²SCAN": 0.12, "PBEsol": 0.16, "RPBE": 0.09, "optB86b-vdW": 0.19}, {"member": "Mo", "r²SCAN": 0.15, "PBEsol": 0.2, "RPBE": 0.14, "optB86b-vdW": 0.24}, {"member": "Ru", "r²SCAN": 0.1, "PBEsol": 0.13, "RPBE": 0.1, "optB86b-vdW": 0.16}, {"member": "Rh", "r²SCAN": 0.06, "PBEsol": 0.08, "RPBE": 0.05, "optB86b-vdW": 0.11}, {"member": "Ag", "r²SCAN": 0.02, "PBEsol": 0.06, "RPBE": 0.01, "optB86b-vdW": 0.09}, {"member": "Cd", "r²SCAN": 0.04, "PBEsol": 0.1, "RPBE": 0.05, "optB86b-vdW": 0.13}, {"member": "In", "note": "Its own record lists a doubt.", "r²SCAN": 0.37, "PBEsol": 0.17, "RPBE": 0.35, "optB86b-vdW": 0.24}, {"member": "Sn", "note": "A host atom's hop limits the path, and atoms can take wrong sites well under its top. Cycles with two host atoms on wrong sites weren't tried, so the barrier is an upper bound. Its own record lists a doubt.", "r²SCAN": 0.34, "PBEsol": 0.38, "RPBE": 0.3, "optB86b-vdW": 0.36}, {"member": "Sb", "note": "A host atom's hop limits the path, and atoms can take wrong sites well under its top. Cycles with two host atoms on wrong sites weren't tried, so the barrier is an upper bound. Its own record lists a doubt.", "r²SCAN": 0.43, "PBEsol": 0.47, "RPBE": 0.37, "optB86b-vdW": 0.45}, {"member": "La", "note": "Its own record lists a doubt.", "r²SCAN": 0.66, "PBEsol": 0.68, "RPBE": 0.57, "optB86b-vdW": 0.65}, {"member": "Hf", "note": "Its own record lists a doubt.", "r²SCAN": 0.1, "PBEsol": 0.13, "RPBE": 0.08, "optB86b-vdW": 0.17}, {"member": "Ta", "r²SCAN": 0.1, "PBEsol": 0.14, "RPBE": 0.07, "optB86b-vdW": 0.17}, {"member": "W", "r²SCAN": 0.15, "PBEsol": 0.2, "RPBE": 0.14, "optB86b-vdW": 0.23}, {"member": "Re", "r²SCAN": 0.21, "PBEsol": 0.33, "RPBE": 0.2, "optB86b-vdW": 0.32}, {"member": "Os", "r²SCAN": 0.15, "PBEsol": 0.17, "RPBE": 0.14, "optB86b-vdW": 0.2}, {"member": "Ir", "r²SCAN": 0.14, "PBEsol": 0.15, "RPBE": 0.13, "optB86b-vdW": 0.19}, {"member": "Pt", "r²SCAN": 0.1, "PBEsol": 0.11, "RPBE": 0.08, "optB86b-vdW": 0.15}, {"member": "Au", "r²SCAN": 0.05, "PBEsol": 0.04, "RPBE": 0.05, "optB86b-vdW": 0.07}, {"member": "Bi", "note": "Its own record lists a doubt.", "PBEsol": 0.54, "RPBE": 0.45, "optB86b-vdW": 0.51}]}]}